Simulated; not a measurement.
{"formula": "BaBiAlSe4", "space_group": "P2_1/m", "property": "Bader charges", "method": {"name": "r²SCAN+rVV10, with Bader's analysis of the density", "program": "our DFT code", "known_error": "In our tests on over 100 crystals, our DFT code's and VASP's mean charges of an element differed by 0.01 e in the median, and by about 0.3 e at most, in perchlorates, where our DFT code's match a calculation with all the electrons."}, "notes": ["Sites are numbered by element in the order of the structure's list, and are given only where an element's atoms differ by 0.05 e or more.", "A Bader charge is not an oxidation state: in a salt it's usually smaller, and in an alloy it also counts how the atoms share the space.", "Our own script averages the atoms' charges, and gives any maximum of the density on a bond between two like atoms of a non-metal or metalloid to those atoms.", "The values leave out spin–orbit coupling.", "The remaining notes are on the crystal's structure and ground state.", "Without spin–orbit coupling, the gap in r²SCAN+rVV10 of a compound of Pb, Bi or Po can be far wider than the real one, as it is in PbTe and Bi₂Te₃.", "With spin–orbit coupling a gap in r²SCAN+rVV10 is usually too narrow, so it needn't be nearer the real one than the gap without."], "values": {"mean_charges_e": {"Ba": 1.49, "Bi": 1.22, "Al": 2.25, "Se": -1.24}, "charges_of_unlike_sites_e": {"Se1": -1.35, "Se2": -1.18, "Se3": -1.22}, "mean_basin_volumes_Å3": {"Ba": 28.0, "Bi": 24.1, "Al": 5.6, "Se": 35.9}}, "structure": {"cell": {"a": 6.877, "b": 7.056, "c": 8.725, "beta": 107.96}, "sites": [["Ba", "2e", 0.2444, 0.25, 0.4411], ["Bi", "2e", 0.2685, 0.25, 0.9635], ["Al", "2e", 0.726, 0.25, 0.8174], ["Se", "2e", 0.9239, 0.25, 0.6409], ["Se", "2e", 0.9371, 0.25, 0.0878], ["Se", "4f", 0.5052, 0.0086, 0.2297]], "relaxed_in": "r²SCAN+rVV10", "starting_structure": "a calculated one from the Alexandria database"}, "ground_state": {"method": "r²SCAN+rVV10", "program": "our DFT code", "energy_above_hull_meV_per_atom": 75, "magnetic_order": "none"}, "run_times": {"this_property": ["Our DFT code, r²SCAN+rVV10 single point with Bader charges (14 atoms, 96 k-points): 18 s on 16 vCPUs (AMD EPYC)."]}}